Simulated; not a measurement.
{"formula": "C", "space_group": "R-3m", "property": "Seebeck coefficient against doping and temperature", "of": {"carriers": "holes"}, "method": {"name": "Boltzmann equation at a constant relaxation time, on r²SCAN's bands with spin–orbit coupling and without rVV10", "program": "The DFT code and BoltzTraP2 26.3.1", "known_error": "In our tests on six undoped semimetals at 300 K, it had the wrong sign in four, and missed the measured coefficients by 9 to 177 μV/K. In our tests on 18 doped crystals with gaps under 1 eV in r²SCAN, it missed 76 measured coefficients by 24 μV/K in the median, and nine in ten by under 100."}, "notes": ["BoltzTraP2 interpolated the bands from 463 k-points that symmetry leaves distinct, and misses further points near the edges by about 15 meV.", "The undoped values hang on the gap, and the coefficient above all on the assumption that electrons and holes have the same relaxation time.", "Each mass is that of one parabolic band with as many holes and the same conductivity or Seebeck coefficient. Those are of the holes alone, and count the undoped crystal's own among them.", "While one sign of carrier conducts, the coefficient depends on how the relaxation time changes with energy, and not on its length. The second set of values has scattering in proportion to the density of states, which in doped crystals missed measurements by more, nearly always falling short, and sometimes had the wrong sign.", "Doping only moves the Fermi level in the static crystal's bands, which is crude at 10²¹ per cm³. Phonon drag and polarons are left out, and whether the crystal can be so doped or so heated isn't calculated."], "caution": "Some of these results are doubtful; see the notes after them.", "values": {"seebeck_coefficient_microvolt_per_K": null}, "structure": {"cell": {"a": 2.455, "c": 10.049}, "sites": [["C", "6c", 0, 0, 0.1667]], "relaxed_in": "r²SCAN+rVV10", "starting_structure": "a measured one from the Crystallography Open Database"}, "ground_state": {"method": "r²SCAN+rVV10", "program": "dft", "energy_above_hull_meV_per_atom": 0, "magnetic_order": "none"}, "notes_on_the_results": {"notes": ["The interpolation misses further points near the edges by about 15 meV, which is more than our check allows. So the figures are only a guide, and aren't counted as this crystal's values.", "The undoped crystal's own electrons and holes change the coefficient by 10 μV/K or more up to 10¹⁹ per cm³ at 300 K, up to 10¹⁹ at 600 K and up to 10²⁰ at 900 K, and the second set's often at heavier doping and lower temperature too. Those values hang on the gap, and on giving electrons and holes the same relaxation time. r²SCAN usually makes a gap too narrow.", "The bands have a gap of 0.07 eV, against a gap or overlap of under 0.05 eV without spin–orbit coupling. A narrow gap or an overlap can change much with the method, and these results with it.", "Within 0.3 eV of their top, the valence bands have maxima at a point near k = (0.33, 0.31, 0.17) (12 valleys) and at a point near k = (0.35, 0.31, 0.5) (6 valleys, 0.01 eV lower). Here k is in the reciprocal axes of the conventional cell. Valleys with a barrier of under 15 meV between them count as one.", "If the real crystal has a gap, even HSE06 may leave it too narrow or closed, since the structure was relaxed without one, which can move the bonds that set it.", "A null Seebeck coefficient at one doping is where the Fermi level would lie over 0.5 eV beyond the gap, which wasn't calculated.", "The values without an axis are for grains of all orientations side by side. It can conduct under 5% as well along c as it does at best, so the coefficient there is of little use, and a few carriers of the other sign can set it.", "The highest power factor is sought among the dopings of 10¹⁷ to 10²¹ per cm³ that give the coefficient the carriers' own sign, and leave the Fermi level within 0.5 eV of the gap. At 900 K its coefficient is under 100 μV/K in size, so the carriers' own conduction of heat would leave a poor thermoelectric.", "The remaining notes are on the crystal's structure and ground state.", "The ground state's bands, in r²SCAN+rVV10, touch or overlap only slightly, and that functional can close a real gap."]}, "run_times": {"this_property": ["r²SCAN single point, 2 runs (2 atoms): 1 s (675 k-points) and 2 s (2,560 k-points) on 4 vCPUs.", "r²SCAN single point with band energies, 5 runs (2 atoms, 1,323 k-points): from 1 s (bands at 31 k-points) to 10 s (bands at 3,808 k-points) on 4 vCPUs, summing to 17 s.", "r²SCAN+SOC single point with band energies, 3 runs (2 atoms, 1,323 k-points): from 6 s (bands at 105 k-points) to 8 s (bands at 264 k-points) on 4 vCPUs, summing to 21 s.", "BoltzTraP2, band interpolation and Boltzmann transport (2 atoms, 2 bands, 463 irreducible k-points): 14 s on 4 vCPUs (Intel Xeon).", "BoltzTraP2, band interpolation and search for valleys (2 atoms, 2 bands, 463 irreducible k-points): 13 s on 4 vCPUs (Intel Xeon).", "Together these used 4.5 vCPU-minutes."]}}